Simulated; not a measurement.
{"formula": "Rb3PaS4", "space_group": "Cmmm", "property": "refractive index and optical absorption", "method": {"name": "r²SCAN+rVV10 by independent particles, moved to HSE06's gap, without excitons, local fields, phonons or spin–orbit coupling", "program": "dft", "known_error": "In our tests on 54 crystals with direct gaps over 1.2 eV, it missed the refractive index measured below the gap by 3% on average, while Abbe numbers were about a quarter too high, and absorption near the edge was often only half the measured."}, "notes": ["If p, d or f levels of Pa form a band edge, spin–orbit coupling mixes them, which can brighten a weak or forbidden transition, though not one that parity forbids, and can shrink the spread between polarisations. r²SCAN+rVV10 misplaces the f levels of Pa, so the transitions from or to them are unreliable.", "The onsets share the error of HSE06's gap. In our three tests on gaps that end in an empty f level, HSE06 without spin–orbit coupling lay 0 to 1.1 eV above the measured optical gap.", "Coordinates of k are in the reciprocal axes of the conventional cell.", "The remaining notes are on the crystal's structure and ground state.", "Few compounds of Pa have been made, so a missing competing phase is likelier than usual.", "The gap in r²SCAN+rVV10 is typically 20 to 30% too narrow, by our tests.", "With spin–orbit coupling a gap in r²SCAN+rVV10 is usually too narrow, so it needn't be nearer the real one than the gap without."], "caution": "Some of these results are doubtful; see the notes after them.", "structure": {"cell": {"a": 9.187, "b": 12.839, "c": 4.231}, "sites": [["Rb", "2a", 0, 0, 0], ["Rb", "4f", 0.25, 0.25, 0.5], ["Pa", "2b", 0.5, 0, 0], ["S", "4h", 0.3048, 0, 0.5], ["S", "4i", 0, 0.302, 0]], "relaxed_in": "r²SCAN+rVV10", "starting_structure": "a calculated one from the Open Quantum Materials Database"}, "values": {"refractive_index_at_long_wavelengths": 2.06, "electronic_permittivity": 4.26, "refractive_index_at_589_nm": 2.18, "refractive_index_at_589_nm_by_polarisation": {"along a": 2.03, "along b": 2.27, "along c": 2.22}, "birefringence_at_long_wavelengths": 0.19, "birefringence_at_589_nm": 0.234, "abbe_number": 11, "onset_of_direct_absorption_at_1_per_μm_eV": 3.02, "onset_above_band_gap_eV": 0.29, "onset_of_direct_absorption_at_10_per_μm_eV": 3.49, "direct_absorption_at_589_nm_per_μm": 0, "efficiency_of_an_ideal_solar_cell_0.5_μm_thick_by_direct_absorption_percent": 3.9}, "ground_state": {"method": "r²SCAN+rVV10", "program": "dft", "energy_above_hull_meV_per_atom": 43, "magnetic_order": "none"}, "notes_on_the_results": {"notes": ["Every transition is moved up by 1.01 eV, which makes the least direct gap 2.88 eV, as in HSE06. The band gap in HSE06 is 2.73 eV, and without phonons nothing is absorbed between the two.", "The transition across r²SCAN+rVV10's least direct gap, at the zone-boundary point k = (0, 1, 0), is forbidden or nearly so: its Kane energy 2|p|²/m is under 0.01 eV. The first transition at that point whose mean Kane energy is 1 eV or more lies 1.95 eV higher.", "Some polarisation reaches 1 per μm at 3.00 eV, and at 3.38 eV all of them do, a spread of 0.39 eV. By axis, it is first reached at 3.38 eV along a, 3.21 eV along b and 3.00 eV along c.", "Up to 10 eV, the mean ε₂, smoothed by 0.1 eV, has peaks of 4.1 at 4.1 eV, 2.7 at 4.7 eV, 6.6 at 5.8 eV and 3.8 at 9.1 eV.", "Sunlight (AM1.5G) offers 3.7 mA/cm² above the band gap of 2.73 eV, of which a film 500 nm thick on a mirror, with no reflection at its front, absorbs 1.8 by direct transitions. With only the radiative loss of a perfect absorber with that gap, a film's efficiency would be 3.9%.", "Spin–orbit coupling, which is left out, narrows the least direct gap by 0.22 eV, and may move the onsets by as much. The Abbe number would be lower, with the edge so near to blue light.", "The remaining notes are on the crystal's structure and ground state.", "The crystal lies 43 meV per atom above another structure of this formula, one built by analogy with a form of Rb₃US₄, in space group P2/c."]}, "run_times": {"this_property": ["HSE06 single point with band energies (8 atoms, 54 k-points, bands at 5 k-points): 1.7 min on 16 vCPUs (Intel Xeon).", "r²SCAN+rVV10 single point with independent-particle optics (8 atoms, 72 k-points, 36-point k-mesh for the optics, 88 bands, k·p interpolation between the k-points): 59 s on 4 vCPUs (Intel Xeon).", "r²SCAN+rVV10 single point with independent-particle optics (8 atoms, 72 k-points, 1 k-point for the optics, 28 empty bands): 40 s on 4 vCPUs (Intel Xeon).", "Together these used 33 vCPU-minutes."]}}